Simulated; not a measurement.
{"formula": "Mg2MnTi2S6", "space_group": "C2/m", "property": "relaxed structure and formation energy", "method": {"name": "r²SCAN", "program": "dft", "known_error": "On magnetic metals in our tests, it missed measured formation enthalpies by 0.08 eV per atom and volumes by 2% on average. Its competing phases and elements may have used any of our builds. Put on one zero, their energies agreed within 0.13 meV per atom in nine of ten, but about one magnetic run in fifty ended in another state."}, "notes": ["A learned potential took the relaxation's first steps, and DFT finished it. No distortion of lower symmetry was looked for, except any that an order of spins or orbitals brings, so the crystal may be unstable against one.", "The hull is built from a list of measured and predicted phases of these elements, in the same method. Most of those were relaxed by a learned potential and then loosely by DFT, which in a few left the potential's cell as it was.", "In our tests the cohesive energies of 22 transition metals missed by 0.4 eV per atom on average, and a compound carries its elements' errors in proportion.", "The states at the Fermi level are averaged over about 0.1 eV.", "A label such as S1 counts that element's sites, in the structure's order.", "Our list of phases has no other structure of this formula, so none was compared.", "Without a U, r²SCAN can turn an insulating sulfide or selenide with moments into a metal, as r²SCAN did GaV₄S₈ in our tests, though most such metals had no gap in HSE06 either.", "r²SCAN can give a metal moments that are too large, or that the real one lacks, and can choose the wrong order."], "caution": "Some of these results are doubtful; see the notes after them.", "values": {"formation_energy_eV_per_atom": -1.482, "energy_above_hull_meV_per_atom": 78, "cohesive_energy_eV_per_atom": 4.55, "band_gap_eV": 0.0, "states_at_fermi_level_per_eV_per_atom": 0.26, "unenhanced_sommerfeld_coefficient_mJ_per_K2_per_mol_of_atoms": 0.61, "density_g_per_cm3": 3.26, "volume_Å3_per_atom": 18.11, "magnetic_order": "antiferromagnetic", "kind_of_order_is_decided_in_this_method": false, "net_moment_μB_per_formula_unit": 0.0, "dimensions_of_bonding": 3, "is_polar": false, "nearest_neighbours_Å": {"Ti–S": 2.46, "Mn–S": 2.53, "Mg–S": 2.55}, "neighbours": {"Mg": "6 S (2 at 2.55, 2 at 2.57 and 2 at 2.60 Å) [MgS₆ octahedron, angles 85 to 97°]", "Mn": "6 S (2 at 2.53 and 4 at 2.57 Å) [MnS₆ octahedron, angles 86 to 94°]", "Ti": "6 S (2 at 2.46, 2 at 2.50 and 2 at 2.53 Å) [TiS₆ octahedron, angles 86 to 94°]", "S1": "2 Ti at 2.46 Å, 1 Mn at 2.53 Å and 2 Mg at 2.60 Å", "S2": "2 Ti at 2.50 and 2.53 Å, 2 Mg at 2.55 and 2.57 Å and 1 Mn at 2.57 Å"}, "shortest_distances_of_other_pairs_Å": {"Ti–Ti": 3.35, "Mn–Ti": 3.5, "Mg–Mg": 3.54, "Mg–Mn": 3.65, "Mg–Ti": 3.67}, "lowest_mixture_of_other_formulas": [{"formula": "Ti2S3", "space_group": "Cc", "share_of_atoms": 0.455, "formation_energy_eV_per_atom": -1.641, "structure_is_by_analogy": true}, {"formula": "MgS", "space_group": "Fm-3m", "share_of_atoms": 0.364, "formation_energy_eV_per_atom": -1.677, "structure_is_from": "the Materials Project"}, {"formula": "MnS", "space_group": "F-43m", "share_of_atoms": 0.182, "formation_energy_eV_per_atom": -1.12, "structure_is_from": "the Materials Project"}], "energy_above_that_mixture_meV_per_atom": 78}, "structure": {"cell": {"a": 6.144, "b": 10.766, "c": 6.338, "beta": 108.13}, "sites": [["Mg", "4g", 0, 0.1684, 0], ["Mn", "2c", 0, 0, 0.5], ["Ti", "4h", 0, 0.3446, 0.5], ["S", "4i", 0.2551, 0, 0.2542], ["S", "8j", 0.2429, 0.1749, 0.7361]], "relaxed_in": "r²SCAN", "before_relaxation": {"source": "a calculated one from the Alexandria database", "space_group": "C2/m", "cell": {"a": 6.117, "b": 10.751, "c": 6.372, "beta": 107.81}, "sites": [["Mg", "4g", 0, 0.1687, 0], ["Mn", "2c", 0, 0, 0.5], ["Ti", "4h", 0, 0.3455, 0.5], ["S", "4i", 0.2539, 0, 0.2551], ["S", "8j", 0.2419, 0.1747, 0.7346]]}}, "notes_on_the_results": {"notes": ["Through its 6 S, Mg shares edges with 3 Mg, 2 Mn and 4 Ti, and corners with 2 Mn and 4 Ti. Through its 6 S, Mn shares edges with 4 Mg and 6 Ti, and corners with 4 Mg. Through its 6 S, Ti shares edges with 4 Mg, 3 Mn and 3 Ti, and corners with 4 Mg.", "The formation energy is relative to hcp Mg, antiferromagnetic δ-Mn (lower in r²SCAN than its usual form), ω-Ti (lower in r²SCAN than its usual form) and orthorhombic S₈.", "The MnS in the mixture lies 45 meV per atom below its usual form, which is in space group Fm-3m (COD 9008675).", "The magnetic order is undecided, since the lowest states are too close to rank with confidence."]}, "run_times": {"relaxation_and_ground_state": ["The learned potential PET-OMat, first guess at the structure, which DFT may not use (11 atoms): 8 s on 4 vCPUs (AMD EPYC).", "r²SCAN single point (11 atoms, 60 k-points, spin-polarised): 14 s on 4 vCPUs (AMD EPYC).", "r²SCAN single point, 18 runs (spin-polarised): from 11 s (11 atoms, 240 k-points, light settings) to 31 s (22 atoms, 256 k-points) on 16 vCPUs (AMD EPYC), summing to 5.7 min.", "r²SCAN relaxation, 3 runs (spin-polarised): from 15 s (11 atoms, 192 k-points, 6 steps) to 28 s (22 atoms, 108 k-points, 5 steps) on 16 vCPUs (AMD EPYC), summing to 67 s.", "r²SCAN single point with band energies (22 atoms, 256 k-points, bands at 180 k-points, spin-polarised): 67 s on 16 vCPUs (AMD EPYC).", "Together these used 2.1 vCPU-hours."]}}